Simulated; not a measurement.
{"formula": "K4Sm3NpS8", "space_group": "R-3m", "property": "refractive index and optical absorption", "method": {"name": "r²SCAN+rVV10 by independent particles, moved to HSE06's gap, without excitons, local fields, phonons or spin–orbit coupling", "program": "our DFT code", "known_error": "We have no test on magnets or with 4f electrons held in the core, and in our tests on 54 other crystals with direct gaps over 1.2 eV, it missed the refractive index measured below the gap by 3% on average."}, "notes": ["Spin–orbit coupling, which is left out, splits a partly filled f shell, and may change the gap and this spectrum markedly.", "The onsets share the error of HSE06's gap. We have no test on such magnets, and in our tests on four magnetic dioxides of actinides HSE06 missed the measured gap by 0.3 eV on average.", "The remaining notes are on the crystal's structure and ground state.", "Sm is calculated as trivalent, with its 4f electrons held in the core, so their moment and levels are left out. Its PAW file is pslibrary's, regenerated with an added f projector that was set by agreement with VASP.", "Sm's empty 4f level may really lie below the conduction band, and narrow the gap.", "A partly filled 5f shell has several states in r²SCAN, and a calculation can end in one that is up to 0.1 eV per atom above the lowest, with another gap and another ranking of the magnetic orders.", "The ground state's moments on neptunium are the spins alone, without the orbital moments that spin–orbit coupling brings. The real moments on neptunium, and their order, may be quite different, or they may vanish.", "r²SCAN puts the filled 5f levels of neptunium too high and the empty ones too low, so the real gap may be much wider than r²SCAN's.", "With spin–orbit coupling a gap in r²SCAN+rVV10 is usually too narrow, so it needn't be nearer the real one than the gap without.", "The ground state's values with spin–orbit coupling are our DFT code's without it, plus the changes that VASP finds in r²SCAN, since our DFT code can't add it with our PAW files that hold 4f electrons in the core.", "r²SCAN+rVV10 can choose the wrong magnetic order, or give one to a crystal that really has none."], "caution": "Some of these results are doubtful; see the notes after them.", "values": {"refractive_index_at_long_wavelengths": 2.21, "electronic_permittivity": 4.88, "refractive_index_at_589_nm": 2.43, "refractive_index_at_589_nm_by_polarisation": {"across c": 2.56, "along c": 2.15}, "birefringence_at_long_wavelengths": 0.204, "birefringence_at_589_nm": 0.408, "abbe_number": null, "onset_of_direct_absorption_at_1_per_μm_eV": 1.87, "onset_above_band_gap_eV": 0.05, "onset_of_direct_absorption_at_10_per_μm_eV": 3.18, "direct_absorption_at_589_nm_per_μm": 3.5, "efficiency_of_an_ideal_solar_cell_0.5_μm_thick_by_direct_absorption_percent": 24.3}, "structure": {"cell": {"a": 8.241, "c": 21.808}, "sites": [["K", "3a", 0, 0, 0], ["K", "9e", 0.5, 0, 0], ["Sm", "9d", 0.5, 0, 0.5], ["Np", "3b", 0, 0, 0.5], ["S", "6c", 0, 0, 0.2362], ["S", "18h", 0.1673, 0.8327, 0.5693]], "relaxed_in": "r²SCAN+rVV10", "starting_structure": "a calculated one from the Alexandria database"}, "ground_state": {"method": "r²SCAN+rVV10", "program": "our DFT code", "energy_above_hull_meV_per_atom": 0, "magnetic_order_without_4f_moments": "ferromagnetic", "kind_of_order_is_decided_in_this_method": false}, "notes_on_the_results": {"notes": ["Every transition is moved up by 0.93 eV, which makes the least direct gap 1.83 eV, as in HSE06. That is also its band gap. The calculated cell is nearly 4 copies of a smaller one, whose bands it folds together, so the least direct gap here may be an indirect gap of that smaller cell.", "The transition across r²SCAN+rVV10's least direct gap, at Γ in this cell's folded zone, is weak: its Kane energy 2|p|²/m is 0.33 eV, as a mean over polarisations (0.49 across c and 0.00 along c). Several states lie at each end, and the Kane energy is summed over those at one end. The first transition at that point whose mean Kane energy is 1 eV or more lies 1.31 eV higher.", "Some polarisation reaches 1 per μm at 1.86 eV, and at 3.92 eV all of them do, a spread of 2.06 eV. By axis, it is first reached at 1.86 eV across c and 3.92 eV along c.", "Up to 9 eV, the mean ε₂, smoothed by 0.1 eV, has peaks of 1.2 at 2.5 eV, 1.1 at 3.2 eV, 5.3 at 5.1 eV and 7.4 at 7.8 eV.", "Light of 589 nm lies above the direct gap, so the index there is the real part of a complex one, which we haven't tested and which can change fast with the wavelength. The mean index doesn't rise from 656 nm to 486, where it is 2.43 and 2.30, so it has no Abbe number.", "Sunlight (AM1.5G) offers 18.9 mA/cm² above the band gap of 1.83 eV, of which a film 500 nm thick on a mirror, with no reflection at its front, absorbs 17.3. With only the radiative loss of a perfect absorber with that gap, a film's efficiency would be 24.3%. That is as uncertain as the absorption near the edge.", "The shift exceeds the gap that it corrects, so the strength of the absorption near the edge is uncertain. Where that absorption is strong, the index is uncertain too, even at long wavelengths. In a magnet one shift for all transitions is crude, and those within an ion's own shell, which colour many such crystals, are missing. With Np, spin–orbit coupling could lower the edge by anything from almost nothing to about 1.2 eV, and no value from this spectrum is corrected for that. If p, d or f levels of Np form a band edge, spin–orbit coupling mixes them, which can brighten a weak or forbidden transition, though not one that parity forbids, and can shrink the spread between polarisations. The 4f electrons of Sm are held in the core, so every transition from or to them is missing, and the real crystal can absorb light below these onsets. r²SCAN+rVV10 misplaces the f levels of Np, so the transitions from or to them are unreliable.", "The remaining notes are on the crystal's structure and ground state.", "The magnetic order is undecided, since the lowest states are too close to rank with confidence.", "The gap depends on the order: in r²SCAN+rVV10 and on the same k-points, another state, with opposed spins and no net moment, has a gap that is 0.08 eV wider.", "The ground state's band edges weren't searched for again with spin–orbit coupling, so its gap with that may be too wide."]}, "run_times": {"this_property": ["Our DFT code, HSE06 single point with band energies, 2 runs (16 atoms, 16 k-points, bands at 2 k-points, spin-polarised): 87 s to 2.5 min each on 16 vCPUs.", "Our DFT code, PBEsol+U single point, 2 runs (16 atoms, 9 k-points, spin-polarised): 6 to 44 s each on 4 vCPUs (AMD EPYC).", "Our DFT code, PBEsol+U search for the lowest filling of the orbitals (16 atoms, 9 k-points, spin-polarised, light settings): 9 s on 4 vCPUs (AMD EPYC).", "Our DFT code, r²SCAN+rVV10 single point with independent-particle optics, 2 runs (16 atoms, 98 k-points, spin-polarised): 30 s (1 k-point for the optics, 52 empty bands) and 2.5 min (104 empty bands, k·p interpolation between the k-points) on 16 vCPUs (AMD EPYC).", "Together these used 1.9 vCPU-hours."]}}